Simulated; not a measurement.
{"formula": "C13H22N2O", "space_group": "P-1", "property": "refractive index and optical absorption", "method": {"name": "r²SCAN+rVV10 by independent particles, moved to HSE06's gap, without excitons, local fields, phonons or spin–orbit coupling", "program": "dft", "known_error": "In our tests on three crystals of molecules or rare-gas atoms the refractive index was 6 to 9% too high, partly because their relaxed cells are denser than the measured ones."}, "notes": ["The onsets rest on HSE06's gap, which is too narrow in such crystals, and leave out excitons, which lower a real edge and so take back much of that error, or reverse it. In our two tests, that gap lay 0.3 and 0.4 eV above the measured edge of absorption.", "Coordinates of k are in the reciprocal axes of the conventional cell.", "The remaining notes are on the crystal's structure and ground state.", "In a crystal of molecules, the gap in r²SCAN+rVV10 was typically 35 to 45% narrower than by G₀W₀ in our tests."], "caution": "Some of these results are doubtful; see the notes after them.", "structure": {"cell": {"a": 5.588, "b": 9.941, "c": 10.511, "alpha": 86.77, "beta": 81.09, "gamma": 87.66}, "sites": [["C", "2i", 0.0271, 0.1619, 0.2293], ["C", "2i", 0.0864, 0.7215, 0.9732], ["C", "2i", 0.0894, 0.7121, 0.8285], ["C", "2i", 0.1692, 0.2544, 0.9552], ["C", "2i", 0.2523, 0.3144, 0.5188], ["C", "2i", 0.2857, 0.1401, 0.1599], ["C", "2i", 0.2871, 0.1298, 0.0156], ["C", "2i", 0.2858, 0.4017, 0.6296], ["C", "2i", 0.3667, 0.3199, 0.7439], ["C", "2i", 0.4069, 0.7679, 0.3036], ["C", "2i", 0.4365, 0.4113, 0.8431], ["C", "2i", 0.4793, 0.2278, 0.4764], ["C", "2i", 0.4489, 0.8579, 0.4098], ["H", "2i", -0.0103, 0.6237, 0.8115], ["H", "2i", 0.0267, 0.1715, 0.3326], ["H", "2i", 0.0095, 0.2814, 0.795], ["H", "2i", 0.0792, 0.9265, 0.7805], ["H", "2i", 0.0995, 0.2481, 0.5493], ["H", "2i", 0.1647, 0.6298, 0.0149], ["H", "2i", 0.1186, 0.4594, 0.6628], ["H", "2i", 0.1953, 0.8061, 0.9904], ["H", "2i", 0.1849, 0.0427, -0.0019], ["H", "2i", 0.2063, 0.3789, 0.4375], ["H", "2i", 0.2753, 0.6953, 0.7813], ["H", "2i", 0.2616, 0.6986, 0.3407], ["H", "2i", 0.3724, 0.0497, 0.1991], ["H", "2i", 0.285, 0.9195, 0.4399], ["H", "2i", 0.3498, 0.4129, 0.0422], ["H", "2i", 0.394, 0.2251, 0.1763], ["H", "2i", 0.3495, 0.8273, 0.2222], ["H", "2i", 0.4257, 0.475, 0.5965], ["H", "2i", 0.4066, 0.0726, 0.628], ["H", "2i", 0.4505, 0.1644, 0.3988], ["H", "2i", 0.371, 0.7065, 0.563], ["H", "2i", 0.4708, 0.1149, 0.9645], ["O", "2i", 0.4136, 0.4987, 0.1803], ["N", "2i", 0.1686, 0.2402, 0.8166], ["N", "2i", 0.3168, 0.3729, 0.9585]], "relaxed_in": "r²SCAN+rVV10", "starting_structure": "a measured one from the Crystallography Open Database"}, "values": {"refractive_index_at_long_wavelengths": 1.62, "electronic_permittivity": 2.63, "refractive_index_at_589_nm": 1.64, "refractive_index_at_589_nm_by_polarisation": {"at 44° from a": 1.6, "at 32° from c": 1.63, "at 54° from a": 1.68}, "birefringence_at_long_wavelengths": 0.075, "birefringence_at_589_nm": 0.081, "abbe_number": 65, "onset_of_direct_absorption_at_1_per_μm_eV": 6.1, "onset_above_band_gap_eV": 0.04, "onset_of_direct_absorption_at_10_per_μm_eV": 6.9, "direct_absorption_at_589_nm_per_μm": 0, "efficiency_of_an_ideal_solar_cell_0.5_μm_thick_by_direct_absorption_percent": 0.0}, "ground_state": {"method": "r²SCAN+rVV10", "program": "dft", "energy_above_hull_meV_per_atom": 78, "magnetic_order": "none"}, "notes_on_the_results": {"notes": ["Every transition is moved up by 1.20 eV, which makes the least direct gap 6.10 eV, as in HSE06. The band gap in HSE06 is 6.06 eV, and without phonons nothing is absorbed between the two.", "The transition across r²SCAN+rVV10's least direct gap, at the zone-boundary point k = (0, 0.5, 0), is weak: its Kane energy 2|p|²/m is 0.05 eV, as a mean over polarisations. The first transition at that point whose mean Kane energy is 1 eV or more lies 0.87 eV higher.", "Some polarisation reaches 1 per μm at 6.10 eV, but from 6.24 to 6.46 eV none does, and only at 6.96 eV do they all. The first polarisation lies at 39° from c and the last at 31° from a, 80° apart. In between, the strongest absorption falls back to 0.00 per μm, at 6.33 eV.", "Up to 13 eV, the mean ε₂, smoothed by 0.1 eV, has peaks of 1.3 at 7.0 eV and 0.71 at 7.5 eV.", "A weaker band lies below the main absorption, and the onset at 1 per μm may be either's.", "The remaining notes are on the crystal's structure and ground state.", "Its volume ends 8% smaller than in the measured structure from which it began. The calculation leaves out thermal and zero-point expansion."]}, "run_times": {"this_property": ["HSE06 single point with band energies (76 atoms, 12 k-points, bands at 5 k-points): 52 s on 32 vCPUs (Intel Xeon).", "r²SCAN+rVV10 single point with independent-particle optics (76 atoms, 32 k-points, 248 bands, k·p interpolation between the k-points): 60 s on 16 vCPUs (Intel Xeon).", "r²SCAN+rVV10 single point with independent-particle optics (76 atoms, 32 k-points, 1 k-point for the optics, 112 empty bands): 38 s on 16 vCPUs (Intel Xeon).", "Together these used 54 vCPU-minutes."]}}